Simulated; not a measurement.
{"formula": "BaSr2Zn2Ga2", "space_group": "R-3m", "property": "orbital make-up of the electronic states", "method": {"name": "r²SCAN+rVV10, with Löwdin's projections of the states", "program": "our DFT code", "known_error": "In our tests on 61 crystals, our DFT code and VASP agreed within 0.05 eV on a centre and 1 point on a share nine times in ten, but another choice of orbitals often changes a share by 10 to 60% of itself, and typically moves a centre by 0.1 eV, or by 0.3 for an early metal's d and 0.7 for a metal's p."}, "notes": ["Our DFT code projects the states on free atoms' orbitals, made orthogonal by Löwdin's method, and our own script averages over energy, so counts and shares are approximate.", "A shell's centre is the mean energy of the middle 80% of its filled states, over all its element's atoms, and its marks are the means around their 10% and 90% points. Its count includes its share of the bonds, so a formally empty shell has one too.", "In our tests against measurement (in arXiv:1505.05245 and arXiv:2007.11150), r²SCAN put the d states of Zn and Cd 1.6 to 3.2 eV too high.", "Energies are from the Fermi level, and states are counted down to −17 eV. A shell may have gaps between its marks, so its centre is a mean and needn't be a level. Weight in a distant band can pull a mark far out, and the centre too.", "Densities of states are of both spins, and are converged to about 5%, except beside narrow peaks and in dips. Those at the Fermi level are averaged over about 0.1 eV, so beside a steep edge they take in its tail.", "The rest of the states lies in shells that aren't named, such as most elements' outer s, or in no orbital, as between the atoms. Most metals' empty p shells aren't projected on, so their neighbours' counts and shares take in part of that weight.", "The empty d shells of Ba and Sr are projected on for the shares, and not for the counts.", "The d shells of Ba and Sr are wide enough to take in part of the neighbours' states, so their weight at the Fermi level can be too high.", "These states are calculated without spin–orbit coupling, which would split Ba 5p."], "caution": "The crystal's structure or ground state is in some doubt; see the notes after the results.", "values": {"filled_shells": {"Ba 5p": {"electrons_per_atom": 6.0, "centre_eV": -13.7, "lower_mark_eV": -13.9, "upper_mark_eV": -13.5}, "Zn 3d": {"electrons_per_atom": 10.0, "centre_eV": -7.26, "lower_mark_eV": -7.5, "upper_mark_eV": -7.1}, "Ga 4s": {"electrons_per_atom": 1.6, "centre_eV": -5.91, "lower_mark_eV": -7.7, "upper_mark_eV": -2.4}, "Ga 4p": {"electrons_per_atom": 3.5, "centre_eV": -1.45, "lower_mark_eV": -4.7, "upper_mark_eV": -0.2}}, "states_at_the_fermi_level_per_eV_per_atom": 0.65, "mean_states_per_eV_per_atom_in_ranges_from_the_fermi_level": {"−1.5 to 0 eV": 0.65, "−0.3 to 0 eV": 0.78, "0 to 0.3 eV": 0.49, "0 to 1.5 eV": 0.66}, "shares_at_the_fermi_level_percent": {"Ga 4p": 44, "Sr 4d": 28, "Ba 5d": 13, "Ga 4s": 1, "Zn 3d": 1, "the rest": 13}, "states_at_the_fermi_level_per_eV_per_atom_of_its_element": {"Ba 5d": 0.6, "Sr 4d": 0.65, "Zn 3d": 0.015, "Ga 4s": 0.023, "Ga 4p": 1.0}}, "structure": {"cell": {"a": 4.45, "c": 38.546}, "sites": [["Ba", "3a", 0, 0, 0], ["Sr", "6c", 0, 0, 0.1175], ["Zn", "6c", 0, 0, 0.3975], ["Ga", "6c", 0, 0, 0.2688]], "relaxed_in": "r²SCAN+rVV10", "starting_structure": "a calculated one from the Alexandria database"}, "ground_state": {"method": "r²SCAN+rVV10", "program": "our DFT code", "energy_above_hull_meV_per_atom": 31, "magnetic_order": "ferromagnetic", "kind_of_order_is_decided_in_this_method": false}, "notes_on_the_results": {"notes": ["Within 1.5 eV of the Fermi level the density of states, per eV and atom and averaged over about 0.1 eV, is highest (0.94) at −0.45 eV. It stays above half of that from −1.68 to +0.13 eV, which reaches beyond those 1.5 eV. Within 1.5 eV of the Fermi level it is lowest (0.45) at +0.15 eV.", "The remaining notes are on the crystal's structure and ground state.", "The magnetic order is undecided, since no order with opposed spins was tried. DFT often gives a metal weak moments that the real one lacks, so this one's may not be real."]}, "run_times": {"this_property": ["Our DFT code, r²SCAN+rVV10 single point with density of states, 2 runs (7 atoms, 9×9×9 k-mesh, 17×17×17 k-mesh for the density of states, spin-polarised): 89 to 97 s each on 16 vCPUs (AMD EPYC).", "Of these, the runs added for the analysis of the shells (methods run: r²SCAN+rVV10) used 26 vCPU-minutes.", "Of these, the runs added for the analysis of the Fermi level (methods run: r²SCAN+rVV10) used 24 vCPU-minutes.", "A calculation may also rest on runs that weren't added for it."]}}